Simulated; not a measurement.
{"formula": "KAu(IO3)4", "space_group": "C2", "property": "Bader charges", "method": {"name": "r²SCAN, with Bader's analysis of the density", "program": "our DFT code", "known_error": "In our tests on over 100 crystals, our DFT code's and VASP's mean charges of an element differed by 0.01 e in the median, and by about 0.3 e at most, in perchlorates, where our DFT code's match a calculation with all the electrons."}, "notes": ["Sites are numbered by element in the order of the structure's list, and are given only where an element's atoms differ by 0.05 e or more.", "A Bader charge is not an oxidation state: in a salt it's usually smaller, and in an alloy it also counts how the atoms share the space.", "Our own script averages the atoms' charges, and gives any maximum of the density on a bond between two like atoms of a non-metal or metalloid to those atoms.", "The values leave out spin–orbit coupling.", "The remaining notes are on the crystal's structure and ground state.", "In our tests on compounds of Rh, Ir, Pd, Pt or Au with oxygen or a halogen, the gap in r²SCAN was typically 30 to 50% narrower than HSE06's, which may itself be too wide."], "values": {"mean_charges_e": {"K": 0.9, "Au": 1.27, "I": 2.68, "O": -1.07}, "charges_of_unlike_sites_e": {"O1": -1.11, "O2": -1.0, "O3": -1.0, "O4": -1.1, "O5": -1.12, "O6": -1.12}, "mean_basin_volumes_Å3": {"K": 20.3, "Au": 18.8, "I": 16.7, "O": 15.6}}, "structure": {"cell": {"a": 13.477, "b": 5.485, "c": 8.373, "beta": 108.96}, "sites": [["K", "2a", 0, -0.008, 0], ["Au", "2b", 0, 0.8187, 0.5], ["I", "4c", 0.1533, 0.506, 0.3423], ["I", "4c", 0.1786, 0.5553, 0.8341], ["O", "4c", 0.0263, 0.4297, 0.1983], ["O", "4c", 0.1029, 0.8366, 0.7308], ["O", "4c", 0.1177, 0.82, 0.4043], ["O", "4c", 0.15, 0.3466, 0.5291], ["O", "4c", 0.1984, 0.1473, 0.1888], ["O", "4c", 0.1962, 0.6819, 0.0409]], "relaxed_in": "r²SCAN", "starting_structure": "a calculated one from the Materials Project"}, "ground_state": {"method": "r²SCAN", "program": "our DFT code", "energy_above_hull_meV_per_atom": 0, "magnetic_order": "none"}, "run_times": {"this_property": ["Our DFT code, r²SCAN single point with Bader charges (18 atoms, 135 k-points): 15 s on 16 vCPUs (AMD EPYC)."]}}